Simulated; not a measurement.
{"formula": "RbKNbBr6", "space_group": "P-31c", "property": "refractive index and optical absorption", "method": {"name": "r²SCAN+rVV10 by independent particles, moved to HSE06's gap, without excitons, local fields, phonons or spin–orbit coupling", "program": "dft", "known_error": "We have no test on magnets, and in our tests on 54 other crystals with direct gaps over 1.2 eV, it missed the refractive index measured below the gap by 3% on average."}, "notes": ["The onsets share the error of HSE06's gap. In our one test on a magnet of a 4d or 5d metal HSE06's gap was about 2 eV wider than the measured one, and in 44 magnetic insulators of 3d metals it missed by 0.7 eV on average.", "The remaining notes are on the crystal's structure and ground state.", "Without a U, the gap in r²SCAN+rVV10 of a compound with moments on an open d shell can be several times too narrow.", "r²SCAN+rVV10 can choose the wrong magnetic order, or give one to a crystal that really has none."], "caution": "Some of these results are doubtful; see the notes after them.", "structure": {"cell": {"a": 7.875, "c": 12.477}, "sites": [["Rb", "2b", 0, 0, 0], ["K", "2c", "1/3", "2/3", 0.25], ["Nb", "2d", "2/3", "1/3", 0.25], ["Br", "12i", 0.0637, 0.4033, 0.6293]], "relaxed_in": "r²SCAN+rVV10", "starting_structure": "a calculated one from the Alexandria database"}, "values": {"refractive_index_at_long_wavelengths": 1.85, "electronic_permittivity": 3.42, "refractive_index_at_589_nm": 1.85, "refractive_index_at_589_nm_by_polarisation": {"across c": 1.85, "along c": 1.84}, "birefringence_at_long_wavelengths": 0.028, "birefringence_at_589_nm": 0.072, "abbe_number": null, "onset_of_direct_absorption_at_1_per_μm_eV": 1.62, "onset_above_band_gap_eV": 0.12, "onset_of_direct_absorption_at_10_per_μm_eV": 3.42, "direct_absorption_at_589_nm_per_μm": 0, "efficiency_of_an_ideal_solar_cell_0.5_μm_thick_by_direct_absorption_percent": 10.3}, "ground_state": {"method": "r²SCAN+rVV10", "program": "dft", "energy_above_hull_meV_per_atom": 79, "magnetic_order": "ferromagnetic", "kind_of_order_is_decided_in_this_method": false}, "notes_on_the_results": {"notes": ["Every transition is moved up by 1.09 eV, which makes the least direct gap 1.52 eV, as in HSE06. That is also its band gap, to within 0.02 eV.", "The transition across r²SCAN+rVV10's least direct gap, at Γ, is forbidden or nearly so: its Kane energy 2|p|²/m is under 0.01 eV. The first transition at that point whose mean Kane energy is 1 eV or more lies 2.44 eV higher.", "The polarisations' onsets lie close together: their spread, from where one reaches 1 per μm to where all do, is 0.03 eV.", "Up to 9 eV, the mean ε₂, smoothed by 0.1 eV, has 5 peaks, of which the lowest in energy and the most prominent are 0.82 at 1.7 eV, 3.3 at 4.4 eV, 3.7 at 6.4 eV and 5.0 at 7.8 eV.", "The mean index rises by 0.2227 from 656 to 486 nm, for an Abbe number of 3.8, which doesn't count, since the crystal absorbs at or near those wavelengths.", "Sunlight (AM1.5G) offers 28.8 mA/cm² above the band gap of 1.50 eV, of which a film 500 nm thick on a mirror, with no reflection at its front, absorbs 9.5. With only the radiative loss of a perfect absorber with that gap, a film's efficiency would be 10.3%. That is as uncertain as the absorption near the edge.", "The shift exceeds the gap that it corrects, so the strength of the absorption near the edge is uncertain. Where that absorption is strong, the index is uncertain too, even at long wavelengths. In a magnet one shift for all transitions is crude, and those within an ion's own shell, which colour many such crystals, are missing. Its magnetic order, with its orbitals, has less symmetry than the given structure, and so adds to any difference between polarisations. Domains, or warmth, would average that part out.", "The order of its spins splits polarisations that the given structure makes alike, so the spread of the onsets is unsure, and the birefringence may owe something to that order.", "The remaining notes are on the crystal's structure and ground state.", "The magnetic order is undecided, since the lowest states are too close to rank with confidence. The spins lie 7.7 Å or more apart and hardly couple, so they would be paramagnetic at all but the lowest temperatures.", "A distortion to a lower symmetry strains the crystal by up to 0.2% and shifts atoms by up to 0.04 Å, which is averaged out in the structure that is given."]}, "run_times": {"this_property": ["HSE06 single point with band energies (18 atoms, 12 k-points, bands at 3 k-points, spin-polarised): 69 s on 32 vCPUs (Intel Xeon).", "r²SCAN+rVV10 single point with independent-particle optics (18 atoms, 60 k-points, 30-point k-mesh for the optics, 197 bands, k·p interpolation between the k-points, spin-polarised): 2.6 min on 16 vCPUs (Intel Xeon).", "r²SCAN+rVV10 single point with independent-particle optics (18 atoms, 60 k-points, 1 k-point for the optics, 35 empty bands, spin-polarised): 79 s on 16 vCPUs (Intel Xeon).", "Together these used 99 vCPU-minutes."]}}